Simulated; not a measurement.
{"formula": "Cs2CuF6", "space_group": "I4/mmm", "property": "orbital make-up of the electronic states", "method": {"name": "r²SCAN, with Löwdin's projections of the states", "program": "our DFT code", "known_error": "In our tests on 61 crystals, our DFT code and VASP agreed within 0.05 eV on a centre and 1 point on a share nine times in ten, but another choice of orbitals often changes a share by 10 to 60% of itself, and typically moves a centre by 0.1 eV, or by 0.3 for an early metal's d and 0.7 for a metal's p."}, "notes": ["Our DFT code projects the states on free atoms' orbitals, made orthogonal by Löwdin's method, and our own script averages over energy, so counts and shares are approximate.", "A shell's centre is the mean energy of the middle 80% of its filled states, over all its element's atoms, and its marks are the means around their 10% and 90% points. Its count includes its share of the bonds, so a formally empty shell has one too.", "What a shell has below the lowest energy that is counted, as in the 2s bands of N, O and F, is left out, so its count can be short.", "Energies are from the valence-band top, and states are counted down to −12 eV, or −17 for Cs 5p. A shell may have gaps between its marks, so its centre is a mean and needn't be a level. Weight in a distant band can pull a mark far out, and the centre too.", "The shares of the highest filled and the lowest empty state are means over any states that are degenerate with them. Those within 0.3 eV can differ, since a flatter band nearby can outweigh that state.", "The rest of the states lies in shells that aren't named, such as most elements' outer s, or in no orbital, as between the atoms. Most metals' empty p shells aren't projected on, so their neighbours' counts and shares take in part of that weight.", "The empty d shell of Cs isn't projected on, so the other atoms' shares take in part of that weight.", "These states are calculated without spin–orbit coupling, which would split Cs 5p.", "The remaining notes are on the crystal's structure and ground state.", "r²SCAN can choose the wrong magnetic order, or give one to a crystal that really has none."], "caution": "The crystal's structure or ground state is in some doubt; see the notes after the results.", "structure": {"cell": {"a": 6.425, "c": 8.615}, "sites": [["Cs", "4d", 0, 0.5, 0.25], ["Cu", "2a", 0, 0, 0], ["F", "4e", 0, 0, 0.2038], ["F", "8h", 0.2047, 0.2047, 0]], "relaxed_in": "r²SCAN", "starting_structure": "a measured one from the Crystallography Open Database"}, "values": {"filled_shells": {"Cs 5p": {"electrons_per_atom": 6.0, "centre_eV": -4.62, "lower_mark_eV": -5.2, "upper_mark_eV": -3.4}, "Cu 3d": {"electrons_per_atom": 8.6, "centre_eV": -4.33, "lower_mark_eV": -5.7, "upper_mark_eV": -1.3}, "F 2p": {"electrons_per_atom": 5.6, "centre_eV": -2.03, "lower_mark_eV": -4.7, "upper_mark_eV": -0.9}}, "shares_within_0.3_eV_of_the_valence_band_top_percent": {"F 2p": 70, "Cu 3d": 29, "the rest": 2}, "shares_within_0.3_eV_of_the_conduction_band_bottom_percent": {"F 2p": 63, "Cu 3d": 35, "the rest": 2}, "shares_of_the_highest_filled_state_percent": {"F 2p": 70, "Cu 3d": 28, "the rest": 1}, "shares_of_the_lowest_empty_state_percent": {"F 2p": 61, "Cu 3d": 36, "the rest": 3}, "other_spins_edge_below_the_valence_band_top_eV": 0.75, "other_spins_edge_above_the_conduction_band_bottom_eV": 0.54, "top_and_bottom_have_opposite_spins": false}, "ground_state": {"method": "r²SCAN", "program": "our DFT code", "energy_above_hull_meV_per_atom": 0, "magnetic_order": "ferromagnetic", "kind_of_order_is_decided_in_this_method": false}, "notes_on_the_results": {"notes": ["The highest energy at which Cs 5p holds most of the states is −4.21 eV, with no empty range between that and the next filled states.", "The remaining notes are on the crystal's structure and ground state.", "The crystal's relaxation began in space group Fm-3m with 9 atoms in the primitive cell, and didn't keep that symmetry.", "Learned potentials relaxed some other structures of this formula and put them higher, and DFT didn't calculate them, so one may still be lower.", "The magnetic order is undecided, since the lowest states are too close to rank with confidence.", "Without a U, the gap in r²SCAN of a compound with moments on an open d shell can be several times too narrow."]}, "run_times": {"this_property": ["Our DFT code, r²SCAN single point with density of states (9 atoms, 7×7×7 k-mesh, 12×12×12 k-mesh for the density of states, spin-polarised): 16 s on 16 vCPUs (AMD EPYC)."]}}